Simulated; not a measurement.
{"formula": "FeP2", "space_group": "Pnnm", "property": "refractive index and optical absorption", "method": {"name": "r²SCAN by independent particles, moved to HSE06's gap, without excitons, local fields, phonons or spin–orbit coupling", "program": "dft", "known_error": "In our test on pyrite, in which so large a shift was set by d levels, this method put the edge of absorption over 1 eV too high."}, "notes": ["The onsets share the error of HSE06's gap. In our tests on eight compounds of Cr, Fe, Co or Ni without moments, HSE06's gap was always wider than the measured one, by 0.5 to 2.3 eV, about as much as it lay above plain r²SCAN's.", "Coordinates of k are in the reciprocal axes of the conventional cell."], "caution": "Some of these results are doubtful; see the notes after them.", "values": {"refractive_index_at_long_wavelengths": 3.79, "electronic_permittivity": 14.4, "refractive_index_at_589_nm": 4.39, "refractive_index_at_589_nm_by_polarisation": {"along a": 4.27, "along b": 4.8, "along c": 4.08}, "birefringence_at_long_wavelengths": 0.209, "birefringence_at_589_nm": 0.716, "abbe_number": null, "onset_of_direct_absorption_at_1_per_μm_eV": 2.06, "onset_above_band_gap_eV": 0.49, "onset_of_direct_absorption_at_10_per_μm_eV": 2.54, "direct_absorption_at_589_nm_per_μm": 2.7, "efficiency_of_an_ideal_solar_cell_0.5_μm_thick_by_direct_absorption_percent": 15.2}, "structure": {"cell": {"a": 4.928, "b": 5.633, "c": 2.718}, "sites": [["Fe", "2a", 0, 0, 0], ["P", "4g", 0.1713, 0.3692, 0]], "relaxed_in": "r²SCAN", "starting_structure": "a calculated one from the Materials Project"}, "ground_state": {"method": "r²SCAN", "program": "dft", "energy_above_hull_meV_per_atom": 0, "magnetic_order": "none"}, "notes_on_the_results": {"notes": ["The shift to HSE06's gap, of 1.15 eV, is probably set by d or f levels. It would then be false for the other transitions, and this spectrum far from the real one.", "Every transition is moved up by 1.15 eV, which makes the least direct gap 2.05 eV, as in HSE06. The band gap in HSE06 is 1.57 eV, and without phonons nothing is absorbed between the two.", "The transition across r²SCAN's least direct gap, at a point near k = (0, 0.25, 0.27), is weak: its Kane energy 2|p|²/m is 0.10 eV, as a mean over polarisations (0.00 along a, 0.31 along b and 0.01 along c). The first transition at that point whose mean Kane energy is 1 eV or more lies 1.83 eV higher.", "Some polarisation reaches 1 per μm at 2.05 eV, and at 2.39 eV all of them do, a spread of 0.34 eV. By axis, it is first reached at 2.39 eV along a, 2.05 eV along b and 2.21 eV along c.", "Up to 9 eV, the mean ε₂, smoothed, has a peak of 31 at 4.9 eV.", "Light of 589 nm lies above the direct gap, so the index there is the real part of a complex one, which we haven't tested and which can change fast with the wavelength. The mean index rises by 0.4774 from 656 to 486 nm, for an Abbe number of 7.1, which doesn't count, since the crystal absorbs at or near those wavelengths.", "Sunlight (AM1.5G) offers 26.6 mA/cm² above the band gap of 1.57 eV, of which a film 500 nm thick on a mirror, with no reflection at its front, absorbs 13.2. With only the radiative loss of a perfect absorber with that gap, a film's efficiency would be 15.2%. That counts only direct absorption. With so indirect a gap a real film also absorbs with a phonon's help, as silicon does, and could be far more efficient. That is as uncertain as the absorption near the edge.", "The shift exceeds the gap that it corrects, so the strength of the absorption near the edge is uncertain.", "If this gap lies between the filled and the empty d levels of Fe, HSE06 may overstate it, since in pyrite it sets such levels over 1 eV farther apart than GW does (Zhang and Jiang, 2021, Front. Chem. 9, 747972). The onsets would then be too high, and the index too low.", "The remaining notes are on the crystal's structure and ground state.", "At its size, the gap in r²SCAN is typically 20 to 40% too narrow, by our tests, and can be under half the real one."]}, "run_times": {"this_property": ["HSE06 single point with band energies (6 atoms, 250 k-points, bands at 5 k-points): 53 s on 16 vCPUs (Intel Xeon).", "r²SCAN single point with independent-particle optics, 2 runs (6 atoms, 440 k-points): 5 s (1 k-point for the optics, 19 empty bands) and 2.5 min (28 empty bands) on 4 vCPUs (AMD EPYC).", "Together these used 25 vCPU-minutes."]}}